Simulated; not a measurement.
{"formula": "C5H8ClNO3", "space_group": "P2_12_12_1", "property": "band gap", "method": {"name": "HSE06, without phonons or spin–orbit coupling, but for the values that name the coupling", "program": "dft", "known_error": "In our tests on crystals of molecules or rare-gas atoms, HSE06's gap was 2 to 4.6 eV narrower than our G₀W₀'s and 3.8 narrower than one measured band gap, though 0.3 above one edge of absorption."}, "notes": ["Coordinates of k are in the reciprocal axes of the conventional cell."], "structure": {"cell": {"a": 5.374, "b": 11.305, "c": 11.63}, "sites": [["C", "4a", 0.0782, 0.2301, 0.1912], ["C", "4a", 0.1924, 0.693, 0.7039], ["C", "4a", 0.1816, 0.8507, 0.0222], ["C", "4a", 0.2423, 0.0234, 0.4982], ["C", "4a", 0.256, 0.9469, 0.6054], ["H", "4a", -0.0102, 0.851, 0.0527], ["H", "4a", 0.0277, 0.1707, 0.019], ["H", "4a", 0.0831, 0.7872, 0.3221], ["H", "4a", 0.0485, 0.1821, 0.2716], ["H", "4a", 0.0581, 0.5678, 0.7989], ["H", "4a", 0.1502, 0.0155, 0.9285], ["H", "4a", 0.1928, 0.7978, 0.9441], ["H", "4a", 0.2013, 0.1892, 0.5881], ["O", "4a", 0.0166, 0.6949, 0.6375], ["O", "4a", 0.146, 0.9733, 0.6958], ["O", "4a", 0.2066, 0.6244, 0.7945], ["N", "4a", 0.0995, 0.1483, 0.0971], ["Cl", "4a", 0.0776, 0.5175, 0.0526]], "relaxed_in": "r²SCAN+rVV10", "starting_structure": "a measured one from the Crystallography Open Database"}, "values": {"band_gap_eV": 6.03, "gap_type": "indirect", "valence_top_at": "Γ", "conduction_bottom_at": "zone-boundary point k = (0.5, 0, 0)", "least_direct_gap_eV": 6.16, "least_direct_gap_at": "zone-boundary point k = (0.5, 0, 0)", "band_gap_with_spin_orbit_eV": 6.03}, "ground_state": {"method": "r²SCAN+rVV10", "program": "dft", "energy_above_hull_meV_per_atom": 190, "band_gap_eV": 4.79, "magnetic_order": "none"}, "notes_on_the_results": {"notes": ["Spin–orbit coupling doesn't change the gap in r²SCAN on this structure, and so is taken not to change HSE06's.", "The remaining notes are on the crystal's structure and ground state.", "Its volume ends 8% smaller than in the measured structure from which it began. The calculation leaves out thermal and zero-point expansion."]}, "run_times": {"this_property": ["HSE06 single point with band energies (72 atoms, 8 k-points, bands at 4 k-points): 76 s on 32 vCPUs (Intel Xeon).", "r²SCAN single point (72 atoms, 12 k-points): 34 s on 4 vCPUs (Intel Xeon).", "r²SCAN single point (72 atoms, 72 k-points): 18 s on 16 vCPUs (Intel Xeon).", "r²SCAN single point with band energies, 3 runs (72 atoms, 12 k-points): from 9 s (bands at 6 k-points) to 61 s (bands at 50 k-points) on 16 vCPUs (Intel Xeon), summing to 89 s.", "r²SCAN+SOC single point with band energies (72 atoms, 12 k-points, with a search for the band edges over many further k-points): 8.4 min on 16 vCPUs (Intel Xeon).", "Together these used 3.4 vCPU-hours.", "Of these, the runs added for a study of the band edges with spin–orbit coupling (methods run: r²SCAN, r²SCAN+SOC) used 2.8 vCPU-hours.", "A calculation may also rest on runs that weren't added for it."]}}